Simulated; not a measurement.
{"formula": "SrAlSi", "space_group": "I4_1md", "property": "optical response and colour of a metal", "method": {"name": "r²SCAN", "program": "dft", "known_error": "In our tests on 21 metals, its reflectance near 633 nm missed the measured one by 4 percentage points in the median, but by 19 to 28 in copper, TiN and AuAl₂, and in an earlier test by 38 in VN."}, "notes": ["The spectrum is that of independent particles, without local fields or spin–orbit coupling. The free electrons' damping isn't calculated, but taken as 0.1 eV. The transitions between bands are smeared by 0.1 eV, and their lifetimes, which would smooth peaks and dips, are left out.", "A reflectance is a flat surface's at normal incidence, and the colour is that of its mirror reflection in daylight. They and ε are means over polarisations. The film is free-standing and has that mean ε, and the sunlight is AM1.5G. The sphere is far smaller than the wavelength, and a value for a range is a mean over photon energy. The dip is the lowest clear local minimum from 390 to 750 nm, and its place is only rough.", "The lowest plasmon is taken as the first energy at which ε₁ rises through zero with an ε₂ under 2, or under 5 if that zero is sharp. The strongest peak of energy loss can lie far higher. Over 8 eV ε₁ often grazes zero, so the plasmon can be many eV wide, and another zero could have counted. Its energy hasn't been tested against measurement."], "structure": {"cell": {"a": 4.432, "c": 14.883}, "sites": [["Sr", "4a", 0, 0, 0], ["Al", "4a", 0, 0, 0.4181], ["Si", "4a", 0, 0, 0.584]], "relaxed_in": "r²SCAN", "starting_structure": "a calculated one from the Alexandria database"}, "values": {"unscreened_plasma_energy_of_free_electrons_eV": 3.75, "least_unscreened_plasma_energy_over_polarisations_eV": 3.34, "polarisation_of_plasmon_and_onset": "across c", "lowest_plasmon_eV": 13.0, "interband_onset_eV": null, "reflectance_percent": {"450 nm": 38, "550 nm": 37, "633 nm": 38, "650 nm": 39}, "permittivity_at_633_nm": {"ε1": 4.4, "ε2": 11}, "dip_in_reflectance": {"wavelength_nm": 490, "reflectance_percent": 35}, "interband_ε2": {"0.5 eV": 15, "0.75 eV": 6.7, "1 eV": 12, "1.25 eV": 14, "1.5 eV": 12, "2 eV": 10, "3 eV": 17, "5 eV": 6.9}, "colour_CIELAB": {"L*": 67, "a*": 3, "b*": -2, "C*": 4}, "sunlight_absorbed_by_an_opaque_piece_percent": 56, "daylight_through_a_10_nm_film_percent": 40, "width_of_hyperbolic_range_eV": 0.0, "absorption_of_a_small_sphere_in_water_um2_per_um3": {"400 to 700 nm": 13, "700 to 1350 nm": 8.6}, "mean_interband_ε2_from_800_to_2500_nm": 11}, "ground_state": {"method": "r²SCAN", "program": "dft", "energy_above_hull_meV_per_atom": 44, "magnetic_order": "none"}, "notes_on_the_results": {"notes": ["The free electrons' plasma energy is 3.75 eV (3.9 across c and 3.3 along c). The plasmon is given for light polarised across c, where the crystal conducts best. That polarisation's ε₁ first rises through zero at 0.94 eV, but with an ε₂ of 10 that is too damped to count as a plasmon. The lowest zero that is sharp, or has little loss, is the plasmon at 13.00 eV.", "Up to 8 eV, the mean ε₂ of the transitions between bands has local peaks of 14 at 1.2 eV and 18 at 3.1 eV. For light polarised across c, the ε₂ of the transitions between bands is already over 1 at 0.3 eV, the lowest energy that is looked at, so no onset is given. A clear window, in which it stays under 1 just above the plasmon, is looked for only where the plasmon lies under 5 eV.", "At 633 nm, depending on the polarisation, it reflects 35% across c and 44% along c, a contrast of 9 points.", "Between 0.5 and 5 eV, a small sphere of it in water absorbs with its most prominent peak at 2.36 eV, where its cross-section for each volume is 14 μm² per μm³ and ε is 4.6 + 9.5i for the polarisation that absorbs most. By 5 eV that cross-section has risen further, to 78. The sphere's plasmon needs ε₁ near −3.5 and a small ε₂.", "From 3.04 eV to 3.69 eV, ε₁ is negative for one polarisation and positive for another, and that is the widest of several such stretches. But to count as hyperbolic it has to be larger in size than ε₂ in both, and no such range is 0.05 eV wide. Within that stretch it comes nearest at 3.22 eV, where ε is 3.1 + 15i across c and −3.6 + 18i along c.", "The remaining notes are on the crystal's structure and ground state.", "The crystal lies 44 meV per atom above another structure of this formula, one from the Materials Project in space group P-6m2."]}, "run_times": {"this_property": ["r²SCAN single point with independent-particle optics (6 atoms, 400 k-points, 200-point k-mesh for the optics, 70 bands, k·p interpolation between the k-points): 59 s on 4 vCPUs (Intel Xeon)."]}}